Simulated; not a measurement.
{"title": "First ligand exchange, on hydroxylated bixbyite Y₂O₃(111), with 3.1 bridging OH per nm²: ZnEt₂ binds at O–H and loses Et as C₂H₆", "sort": "first ligand exchange", "process": "Steps of this sort occur in a precursor's half-cycle of atomic layer deposition. These molecules and this surface are one of many combinations that were calculated for comparison, and need not be a working process.", "equation": "O–H* + ZnEt₂ → O–ZnEt* + C₂H₆", "notation": "A star marks what is bound to the surface. Et is ethyl.", "surface": "hydroxylated bixbyite Y₂O₃(111), with 3.1 bridging OH per nm²", "molecules": ["ZnEt₂, diethylzinc (DEZ)", "C₂H₆, ethane"], "series": [{"series": "on several surfaces: ZnEt₂ binds at X–H and loses Et as C₂H₆", "what_changes": "the surface", "here": "hydroxylated bixbyite Y₂O₃(111), with 3.1 bridging OH per nm²"}], "method": {"slab": "The slab was cut from the bulk crystal, with 3 trilayers, of which the lowest is held. Water was split on it, at places that were sought with the learned potential PET-MAD and ranked in r²SCAN+rVV10. Its back has the same ending, which is held too. The cell has r²SCAN+rVV10's own lattice constants. For this record DFT relaxed all but the 49 held atoms of the slab's 138 (Y₄₈H₁₂O₇₈), in a periodic cell of 14.97 by 14.97 Å at 120° (1.94 nm²) that is 27.5 Å high.", "dft": "Plane-wave PAW DFT in our DFT code, with a cutoff of 540 eV (around which the plane waves fade out), the Γ point alone, Gaussian smearing of 0.01 eV and a dipole correction. Each gas is one molecule in a box, at the same cutoff. Structures were converged on r²SCAN+rVV10's own forces, to 0.03 eV/Å unless a doubt says otherwise, by our optimiser, in which a learned potential only chooses the next point. Each energy is then a single point with a search for lower electronic states, magnetic ones included. The values in HSE06-D3(BJ), rev-vdW-DF2, RPBE and ωB97M-V are such single points on r²SCAN+rVV10's structures, and not those methods' own minima or saddles. RPBE has no dispersion term, so can put a state that dispersion binds, as it does a large adsorbed molecule, far too high.", "search": "Paths were searched with the potential PET-MAD (PET-MAD-S 1.6, learned from r²SCAN without spin), with D3(BJ) added. From 16 choices of reacting atoms it relaxed 223 poses with the bonds half made, tried to climb from 32 of them to saddles, and drove the bonds from 20 other starts, and found 32 paths, repeats included. The choices were of these sorts: at an OH bonded to three Y, with that group's own hydrogen; at an OH bonded to three Y, with the proton of a neighbour, an OH bonded to three Y; at an O atom bonded to four Y, with the proton of a neighbour, an OH bonded to three Y; at an OH bonded to three Y, with that group's own hydrogen, from a start that also touches an O atom bonded to four Y; at an OH bonded to three Y, with that group's own hydrogen, from a start that also touches an OH bonded to three Y; at an OH bonded to three Y, with that group's own hydrogen, from a start that also touches an O atom bonded to three Y. A second learned potential made 192 further searches for saddles and relaxed 200 poses of the adsorbed gas. 3 of the lowest paths were then tried in DFT. The record gives one that runs downhill from the gas if there is one, and otherwise the lowest, preferring those without side reactions. Each saddle has a negative curvature in DFT, and was followed down on both sides. A lower path, or another reaction altogether, may exist. Any barrier between the gas and the path's start wasn't searched for in DFT.", "zero_point_terms": "They are harmonic, from the vibrations of 19 atoms at and around the reacting bonds, with all the others held. Each is for r²SCAN+rVV10's own states, and needn't suit a method whose value is between others. None is given for a value whose free molecule isn't wholly among those atoms.", "warnings": "The optimiser's points go through the program's interface for dynamics, which can warn of a trajectory's energy whenever the search jumps to an unrelated structure. A real change of electronic state at a given structure shows against its single point, and is then listed as a doubt."}, "known_errors": ["This sort of step missed our check against measurements. Against 4 measured apparent activation energies, of silanes with silica's OH and of water with Al–CH₃, with zero-point terms added, r²SCAN+rVV10 was off by 0.27 eV on average (31% of their mean size), and too low in 2. On the same structures the error was 0.26 eV (30%) in HSE06-D3(BJ), 0.28 eV (33%) in rev-vdW-DF2, 0.48 eV (56%) in RPBE. Of 5 differences over 0.3 eV between those cases, r²SCAN+rVV10 had the right sign in 3, and was off by 0.45 eV (55%) on average. One reference was measured in supercritical CO₂, and one is our slope through two measured rates. No barrier of a metal precursor, or on a nitride, was checked. As a rough test of energies, one molecule's ligand exchanges in r²SCAN+rVV10 released this share of a whole cycle's measured heat, which includes the film's condensation: 72% for Al₂O₃.", "In 97 random steps of this kind, searched with one potential, a second search with twice the tries found a path more than 0.1 eV lower, or one with no barrier, in 16, where barriers averaged 0.9 eV. Three slower ones hadn't ended, and neither search can find a mechanism that wasn't among its routes.", "On our structures, mostly of non-metals, VASP's single points repeated 133 of r²SCAN+rVV10's barriers to 0.008 eV on average (1% of their mean size), and 159 reaction energies to 0.012 eV (1%). A finer k-mesh moved such values by under 0.01 eV on average (under 1%), and by 0.17 eV at most.", "Energies are electronic ones, extrapolated to no smearing, with no zero-point, thermal or entropy terms and no spin–orbit coupling. They hold for this slab and coverage, and the slab's size wasn't varied for this case."], "reacting_bonds": {"site_and_mechanism": "at an OH bonded to three Y, with that group's own hydrogen, from a start that also touches an O atom bonded to three Y", "bonds_to_form": ["H133–C141", "Zn139–O127"], "bonds_to_break": ["O127–H133", "Zn139–C141"], "pairs_that_the_search_drew_together": ["Zn139–O125"]}, "outcome": "One saddle was found on the path.", "values": [{"quantity": "barrier", "definition": "The energy of the saddle less that of the adsorbed complex. The path itself starts 0.24 eV above the latter, and no barrier between those two was calculated.", "eV": {"r²SCAN+rVV10": 1.06, "HSE06-D3(BJ)": 1.2, "rev-vdW-DF2": 0.93, "RPBE": 0.63, "ωB97M-V": 1.25}, "agreement": "The slab's 4 methods with dispersion span 0.32 eV, or 30% of r²SCAN+rVV10's value.", "zero_point_term_to_add_eV": {"r²SCAN+rVV10": -0.12}}, {"quantity": "saddle's energy from the gas", "definition": "The energy of the saddle less that of the reactants apart. It's negative where the saddle lies below the gas's level.", "eV": {"r²SCAN+rVV10": -0.39, "HSE06-D3(BJ)": -0.38, "rev-vdW-DF2": -0.1, "RPBE": 0.89, "ωB97M-V": -0.19}, "agreement": "The slab's 4 methods with dispersion agree on the sign, and span 0.29 eV, or 74% of r²SCAN+rVV10's value. RPBE, without dispersion, has the opposite sign to r²SCAN+rVV10."}, {"quantity": "reverse barrier", "definition": "The energy of the saddle less that of the path's end.", "eV": {"r²SCAN+rVV10": 1.12, "HSE06-D3(BJ)": 1.11, "rev-vdW-DF2": 1.13, "RPBE": 1.28, "ωB97M-V": 1.25}, "agreement": "The slab's 4 methods with dispersion span 0.14 eV, or 12% of r²SCAN+rVV10's value.", "zero_point_term_to_add_eV": {"r²SCAN+rVV10": -0.13}}, {"quantity": "largest rise", "definition": "Each method's own largest rise from one state to a later one, between the reactants and the products, among the states that it calculated. In r²SCAN+rVV10 it's from the adsorbed complex to the saddle.", "eV": {"r²SCAN+rVV10": 1.06, "HSE06-D3(BJ)": 1.2, "rev-vdW-DF2": 0.93, "RPBE": 0.89, "ωB97M-V": 1.25}, "agreement": "The slab's 4 methods with dispersion span 0.32 eV, or 30% of r²SCAN+rVV10's value.", "zero_point_term_to_add_eV": {"r²SCAN+rVV10": -0.12}}, {"quantity": "adsorption energy", "definition": "The energy of the adsorbed complex less that of the reactants apart. It's negative where the gas binds, before it reacts. Only places near the reacting sites were searched.", "eV": {"r²SCAN+rVV10": -1.45, "HSE06-D3(BJ)": -1.58, "rev-vdW-DF2": -1.04, "RPBE": 0.26, "ωB97M-V": -1.44}, "agreement": "The slab's 4 methods with dispersion agree on the sign, and span 0.54 eV, or 37% of r²SCAN+rVV10's value. RPBE, without dispersion, has the opposite sign to r²SCAN+rVV10."}, {"quantity": "reaction energy", "definition": "The energy of the products apart less that of the reactants apart. It's negative where the step releases energy. The surface after was relaxed from this path's end, and may not be in its lowest form.", "eV": {"r²SCAN+rVV10": -1.28, "HSE06-D3(BJ)": -1.23, "rev-vdW-DF2": -1.08, "RPBE": -0.62, "ωB97M-V": -1.21}, "agreement": "The slab's 4 methods with dispersion agree on the sign, and span 0.20 eV, or 16% of r²SCAN+rVV10's value. RPBE, without dispersion, has the same sign as r²SCAN+rVV10."}, {"quantity": "reaction energy before anything leaves", "definition": "The energy of the path's end less that of the reactants apart.", "eV": {"r²SCAN+rVV10": -1.51, "HSE06-D3(BJ)": -1.49, "rev-vdW-DF2": -1.24, "RPBE": -0.39, "ωB97M-V": -1.44}, "agreement": "The slab's 4 methods with dispersion agree on the sign, and span 0.27 eV, or 18% of r²SCAN+rVV10's value. RPBE, without dispersion, has the same sign as r²SCAN+rVV10."}, {"quantity": "desorption energy of what leaves", "definition": "The energy of the products apart less that of the path's end. It includes the surface's relaxation afterwards, and no barrier to it was searched for.", "eV": {"r²SCAN+rVV10": 0.23, "HSE06-D3(BJ)": 0.26, "rev-vdW-DF2": 0.16, "RPBE": -0.24, "ωB97M-V": 0.23}, "agreement": "The slab's 4 methods with dispersion agree on the sign, and span 0.10 eV, or 43% of r²SCAN+rVV10's value. RPBE, without dispersion, has the opposite sign to r²SCAN+rVV10.", "zero_point_term_to_add_eV": {"r²SCAN+rVV10": -0.03}}], "rate_constants": {"about": "log₁₀ of rates in s⁻¹ over one saddle at one site, by harmonic transition-state theory. Each takes its method's energies, and r²SCAN+rVV10's quantum vibrations of the atoms that the zero-point terms cover, with those under 50 cm⁻¹ raised to that. The spread is that of the methods with dispersion. It isn't the whole error, since tunnelling, other paths, anharmonic motion and the other atoms' entropy are left out. None is given where a barrier is too low for the theory, or from a molecule that the method binds by under 3kT. They haven't been checked against measurements, and aren't rates of growth or etching.", "tables": [{"of": "From the adsorbed complex over the saddle. The molecule can desorb instead, so this doesn't rank gases by how readily they react.", "rates": [{"celsius": 100, "log10_per_second": {"r²SCAN+rVV10": -0.1, "HSE06-D3(BJ)": -2.1, "rev-vdW-DF2": 1.6, "RPBE": null, "ωB97M-V": -2.8}, "spread_in_decades": 4.4}, {"celsius": 200, "log10_per_second": {"r²SCAN+rVV10": 2.6, "HSE06-D3(BJ)": 1.0, "rev-vdW-DF2": 3.9, "RPBE": null, "ωB97M-V": 0.5}, "spread_in_decades": 3.4}, {"celsius": 300, "log10_per_second": {"r²SCAN+rVV10": 4.3, "HSE06-D3(BJ)": 3.1, "rev-vdW-DF2": 5.5, "RPBE": null, "ωB97M-V": 2.6}, "spread_in_decades": 2.9}, {"celsius": 400, "log10_per_second": {"r²SCAN+rVV10": 5.6, "HSE06-D3(BJ)": 4.5, "rev-vdW-DF2": 6.5, "RPBE": null, "ωB97M-V": 4.1}, "spread_in_decades": 2.4}]}, {"of": "Backwards from the path's end over the saddle. The molecule can desorb instead, so this doesn't rank gases by how readily they react.", "rates": [{"celsius": 100, "log10_per_second": {"r²SCAN+rVV10": -1.8, "HSE06-D3(BJ)": -1.7, "rev-vdW-DF2": -2.0, "RPBE": null, "ωB97M-V": -3.6}, "spread_in_decades": 1.9}, {"celsius": 200, "log10_per_second": {"r²SCAN+rVV10": 1.0, "HSE06-D3(BJ)": 1.1, "rev-vdW-DF2": 0.8, "RPBE": null, "ωB97M-V": -0.5}, "spread_in_decades": 1.6}, {"celsius": 300, "log10_per_second": {"r²SCAN+rVV10": 2.8, "HSE06-D3(BJ)": 2.9, "rev-vdW-DF2": null, "RPBE": null, "ωB97M-V": 1.6}}, {"celsius": 400, "log10_per_second": {"r²SCAN+rVV10": 4.1, "HSE06-D3(BJ)": 4.2, "rev-vdW-DF2": null, "RPBE": null, "ωB97M-V": 3.1}}]}]}, "notes": ["A separate search over sites and conformers found no product of this equation alone that lies more than 0.05 eV below this path's."], "states": {"about": "All of these are r²SCAN+rVV10's, unless a key names another method. An atom's number is its place in the cell, and a bonded neighbour is any atom within about 1.3 times the sum of the covalent radii, which at a saddle can be a mere contact. Energies count from the surface before the step, with any arriving gas far away. An imaginary wavenumber is from DFT's curvature along a direction that the optimiser's model gave, so its size is a lower limit. Stiff vibrations are the harmonic ones above 1300 cm⁻¹, of the atoms around the reacting bonds alone. A slab's gap and edges are those of the whole thin slab at its k-points, surface states and underside included, so they aren't the material's own. Where a molecule has no bound empty level, its LUMO is a state of its box. The dipole is the whole cell's, and is positive where its positive end is on top.", "in_order": [{"state": "the surface before the step", "is": "a minimum", "lengths_Å": {"O127–H133": 0.96}, "stiff_vibrations_per_cm": [3838], "bonded_neighbours_Å": {"O125": "Y113 2.20, Y105 2.22, Y116 2.23", "O127": "H133 0.96, Y108 2.40, Y105 2.45, Y115 2.47", "H133": "O127 0.96"}, "bader_charges_e": {"O125": -1.46, "O127": -1.36, "H133": 0.56}, "gap_eV": {"r²SCAN+rVV10": 3.87, "HSE06-D3(BJ)": 4.67}, "band_edges_from_the_vacuum_eV": {"r²SCAN+rVV10": {"highest_filled": -5.13, "lowest_empty": -1.26}, "HSE06-D3(BJ)": {"highest_filled": -5.8, "lowest_empty": -1.14}}, "dipole_e_Å": 0.03}, {"state": "the arriving gas", "is": "a molecule of ZnC₄H₁₀", "lengths_Å": {"Zn139–C141": 1.93}, "bonded_neighbours_Å": {"Zn139": "C148 1.93, C141 1.93", "C141": "H146 1.10, H145 1.10, C140 1.53, Zn139 1.93"}, "bader_charges_e": {"Zn139": 0.78, "C141": -0.31}, "homo_lumo_gap_eV": {"r²SCAN+rVV10": 5.15, "HSE06-D3(BJ)": 5.59}}, {"state": "the adsorbed complex", "is": "a minimum off the path, the lowest that was found with the gas whole, which may lie at another site", "energy_eV": -1.45, "lengths_Å": {"Zn139–C141": 1.98, "Zn139–O122": 2.03, "Zn139–Y111": 3.06}, "bonded_neighbours_Å": {"Y111": "O96 2.25, O85 2.25, O119 2.28, O122 2.33, O101 2.33, O132 2.52", "O122": "Zn139 2.03, Y106 2.23, Y104 2.31, Y111 2.33", "Zn139": "C141 1.98, C148 2.01, O122 2.03", "C141": "H145 1.10, H146 1.10, C140 1.54, Zn139 1.98"}, "bader_charges_e": {"Y111": 2.22, "O122": -1.43, "Zn139": 0.86, "C141": -0.32, "sum over the atoms from the gas": -0.14}, "gap_eV": {"r²SCAN+rVV10": 3.6, "HSE06-D3(BJ)": 4.24}, "dipole_e_Å": -0.23, "other_bonds_since_the_reactants": "Y104–C148 and O122–Zn139 formed"}, {"state": "the path's start", "is": "a minimum", "energy_eV": -1.21, "lengths_Å": {"H133–C141": 2.41, "Zn139–O127": 3.27, "O127–H133": 0.96, "Zn139–C141": 1.98, "Zn139–O125": 2.01}}, {"state": "the saddle", "is": "a saddle", "energy_eV": -0.39, "lengths_Å": {"H133–C141": 1.38, "Zn139–O127": 2.93, "O127–H133": 1.3, "Zn139–C141": 2.18, "Zn139–O125": 1.91}, "angles_deg": {"O127–H133–C141": 164, "Zn139–C141–H133": 66, "H133–O127–Zn139": 38, "C141–Zn139–O127": 61}, "imaginary_wavenumber_per_cm": 1235, "bonded_neighbours_Å": {"O125": "Zn139 1.91, Y113 2.34, Y116 2.36, Y105 2.37", "O127": "Y108 2.28, Y105 2.33, Y115 2.40", "H133": "C141 1.38", "Zn139": "O125 1.91, C148 1.97, C141 2.18", "C141": "H145 1.10, H146 1.11, H133 1.38, C140 1.53, Zn139 2.18"}, "bader_charges_e": {"O125": -1.43, "O127": -1.41, "H133": 0.4, "Zn139": 0.96, "C141": -0.36}, "gap_eV": {"r²SCAN+rVV10": 3.66, "HSE06-D3(BJ)": 4.37}, "dipole_e_Å": -0.26}, {"state": "the path's end", "is": "a minimum", "energy_eV": -1.51, "lengths_Å": {"H133–C141": 1.09, "Zn139–O127": 1.9, "O127–H133": 2.78, "Zn139–C141": 3.25, "Zn139–O125": 2.23}, "bonded_neighbours_Å": {"O125": "Zn139 2.23, Y116 2.29, Y105 2.29, Y113 2.37", "O127": "Zn139 1.90, Y105 2.31, Y108 2.33, Y115 2.60", "H133": "C141 1.09", "Zn139": "O127 1.90, O125 2.23, C148 1.95", "C141": "H133 1.09, H146 1.09, H145 1.09, C140 1.52"}, "bader_charges_e": {"O125": -1.44, "O127": -1.4, "H133": -0.01, "Zn139": 0.97, "C141": 0.03}, "gap_eV": {"r²SCAN+rVV10": 3.88, "HSE06-D3(BJ)": 4.65}, "dipole_e_Å": -0.3}, {"state": "the surface after the step", "is": "a minimum", "lengths_Å": {"Zn139–O127": 1.91, "Zn139–O125": 2.18}, "stiff_vibrations_per_cm": [1447, 3001, 3038], "bonded_neighbours_Å": {"O125": "Zn139 2.18, Y116 2.29, Y105 2.30, Y113 2.39", "O127": "Zn139 1.91, Y105 2.30, Y108 2.32, Y115 2.59", "Zn139": "O127 1.91, O125 2.18, C148 1.95"}, "bader_charges_e": {"O125": -1.44, "O127": -1.41, "Zn139": 0.96}, "gap_eV": {"r²SCAN+rVV10": 3.88, "HSE06-D3(BJ)": 4.62}, "band_edges_from_the_vacuum_eV": {"r²SCAN+rVV10": {"highest_filled": -5.42, "lowest_empty": -1.54}, "HSE06-D3(BJ)": {"highest_filled": -6.04, "lowest_empty": -1.42}}, "dipole_e_Å": -0.31}, {"state": "the leaving gas", "is": "a molecule of C₂H₆", "lengths_Å": {"H133–C141": 1.09}, "bonded_neighbours_Å": {"H133": "C141 1.09", "C141": "H146 1.09, H145 1.09, H133 1.09, C140 1.52"}, "bader_charges_e": {"H133": -0.02, "C141": 0.06}, "homo_lumo_gap_eV": {"r²SCAN+rVV10": 8.37, "HSE06-D3(BJ)": 8.77}}]}, "structures": {"about": "Positions in Å of the reacting groups and the atoms that hold them, with the vacuum along +z. The slab is periodic in its plane, so two bonded atoms may be printed a cell apart. The minima and saddles are r²SCAN+rVV10's.", "the path's start": "Y105 5.60 9.89 14.19; Y108 7.49 12.95 14.29; Y113 7.65 6.55 14.55; Y115 3.84 13.11 14.58; Y116 9.23 9.75 14.65; O125 7.26 8.68 15.23; O127 5.75 11.93 15.54; H133 5.76 11.62 16.45; Zn139 7.13 9.40 17.10; C140 5.16 10.79 18.86; C141 5.29 9.69 17.80; H142 4.16 10.83 19.32; H143 5.87 10.65 19.68; H144 5.35 11.79 18.47; H145 4.53 9.81 17.02; H146 5.04 8.72 18.26; C147 9.46 8.20 18.34; C148 8.98 9.57 17.84; H149 9.53 7.46 17.54; H150 10.44 8.23 18.83; H151 8.77 7.79 19.08; H152 8.90 10.26 18.70; H153 9.77 10.03 17.23", "the saddle": "Y105 5.58 9.93 14.16; Y108 7.44 12.91 14.34; Y113 7.65 6.56 14.57; Y115 3.90 13.07 14.61; Y116 9.25 9.77 14.56; O125 7.27 8.75 15.34; O127 5.78 11.84 15.47; H133 5.64 11.05 16.49; Zn139 7.16 9.73 16.97; C140 4.94 11.40 18.60; C141 5.13 10.31 17.55; H142 4.18 11.15 19.34; H143 5.87 11.60 19.13; H144 4.64 12.34 18.12; H145 4.20 10.06 17.03; H146 5.38 9.36 18.06; C147 8.45 9.48 19.57; C148 8.56 10.25 18.25; H149 8.57 8.41 19.43; H150 9.20 9.80 20.30; H151 7.47 9.62 20.03; H152 8.47 11.32 18.44; H153 9.56 10.10 17.83", "the path's end": "Y105 5.60 9.88 14.11; Y108 7.46 12.91 14.30; Y113 7.63 6.62 14.59; Y115 3.88 13.06 14.63; Y116 9.23 9.76 14.56; O125 7.26 8.85 15.30; O127 5.90 11.69 15.53; H133 3.92 10.43 17.01; Zn139 6.87 10.55 16.69; C140 4.20 10.59 19.16; C141 3.95 9.79 17.89; H142 4.22 9.95 20.04; H143 5.16 11.11 19.11; H144 3.42 11.34 19.32; H145 3.00 9.24 17.93; H146 4.73 9.04 17.71; C147 7.59 8.79 18.89; C148 7.92 10.16 18.29; H149 7.64 8.00 18.14; H150 8.27 8.52 19.70; H151 6.58 8.77 19.31; H152 7.82 10.95 19.04; H153 8.97 10.17 17.97"}, "run_times": ["search for the step's paths with the learned potential PET-MAD and D3(BJ) (153 atoms): 7,310 s on 16 vCPUs (AMD EPYC).", "first guesses at the step's saddles with the learned potential PET-MAD and D3(BJ) (153 atoms): 815 s on 16 vCPUs (AMD EPYC).", "searches for saddles and their ends with a learned potential, and not DFT, 3 runs (153 atoms): 42 to 214 s each on one shared H100.", "turning groups about their bonds, with no energies: 4 s on 4 vCPUs (AMD EPYC).", "relaxations with a learned potential, and not DFT, 2 runs (145 to 153 atoms): 44 to 53 s each on one shared H100.", "checks of the proposed structures with the learned potential PET-MAD and D3(BJ), 2 runs (153 atoms): 57 to 144 s each on 8 vCPUs (AMD EPYC, Intel Xeon).", "r²SCAN+rVV10 relaxation in our DFT code, with the learned potential PET-MAD choosing the steps, 10 runs (138 to 153 atoms): 76 to 381 s each on 16 vCPUs (AMD EPYC, Intel Xeon).", "r²SCAN+rVV10 single point in our DFT code, with a search for lower electronic states, 13 runs (138 to 153 atoms): 151 to 555 s each on 16 vCPUs (AMD EPYC, AMD EPYC 9755, Intel Xeon).", "r²SCAN+rVV10 relaxation of a molecule in our DFT code, with the learned potential PET-MAD choosing the steps, 3 runs (8 to 15 atoms): 17 to 34 s each on 8 vCPUs (AMD EPYC).", "r²SCAN+rVV10 single point of a molecule in our DFT code, with a search for lower electronic states, 3 runs (8 to 15 atoms): 27 to 37 s each on 8 vCPUs (AMD EPYC, AMD EPYC 9755).", "r²SCAN+rVV10 search for saddles and their ends in our DFT code, with the learned potential PET-MAD choosing the steps (153 atoms): 4,360 s on 16 vCPUs (Intel Xeon).", "search for the lowest product with the learned potential PET-MAD and D3(BJ) (153 atoms): 849 s on 16 vCPUs (AMD EPYC).", "rev-vdW-DF2 single point of a molecule in our DFT code, with a search for lower electronic states, 2 runs (8 to 15 atoms): 15 to 21 s each on 8 vCPUs (AMD EPYC).", "RPBE single point of a molecule in our DFT code, with a search for lower electronic states, 2 runs (8 to 15 atoms): 11 to 12 s each on 8 vCPUs (AMD EPYC, Intel Xeon).", "HSE06-D3(BJ) single point of a molecule in our DFT code, with a search for lower electronic states, 2 runs (8 to 15 atoms): 24 to 31 s each on 8 vCPUs (AMD EPYC, Intel Xeon).", "ωB97M-V single point of a molecule in our DFT code, with a search for lower electronic states, 2 runs (8 to 15 atoms): 67 to 85 s each on 8 vCPUs (AMD EPYC, Intel Xeon).", "rev-vdW-DF2 single point in our DFT code, with a search for lower electronic states (138 atoms): 287 s on 16 vCPUs (Intel Xeon).", "RPBE single point in our DFT code, with a search for lower electronic states (138 atoms): 62 s on 16 vCPUs (AMD EPYC).", "HSE06-D3(BJ) single point in our DFT code, with a search for lower electronic states (138 atoms): 23 s on one H200.", "ωB97M-V single point in our DFT code, with a search for lower electronic states (138 atoms): 56 s on one H200.", "rev-vdW-DF2 single points on 4 structures in our DFT code, with a search for lower electronic states (153 atoms): 363 s on 16 vCPUs (AMD EPYC).", "RPBE single points on 4 structures in our DFT code, with a search for lower electronic states (153 atoms): 405 s on 16 vCPUs (Intel Xeon).", "HSE06-D3(BJ) single points on 4 structures in our DFT code, with a search for lower electronic states (153 atoms): 96 s on one H100.", "ωB97M-V single points on 4 structures in our DFT code, with a search for lower electronic states (153 atoms): 235 s on one H100.", "r²SCAN+rVV10 force constants by finite differences in our DFT code, 5 runs (138 to 153 atoms): 922 to 2,174 s each on 16 vCPUs (AMD EPYC, AMD EPYC 9755, Intel Xeon).", "r²SCAN+rVV10 force constants by finite differences in our DFT code, 2 runs (8 to 15 atoms): 152 to 366 s each on 8 vCPUs (AMD EPYC)."]}